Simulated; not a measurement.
{"formula": "GdS", "space_group": "Fm-3m", "property": "Mössbauer parameters", "of": {"nucleus": "155Gd"}, "method": {"name": "r²SCAN", "program": "dft", "known_error": "In our tests its isomer shifts missed 17 measured ones by 0.02 mm/s on average, of a range of 0.7."}, "notes": ["The parameters are for atoms at rest. Velocities are for the γ ray of 86.5 keV. The coupling is eQVzz, for the ground level's tabulated quadrupole moment Q of +1270 mb (Stone, IAEA, INDC(NDS)-0833, 2021).", "The isomer shift is against a source in SmPd₃, from the density at the nucleus by a straight line that is fitted to the measured shifts of 17 sites. Thirteen of those sites are in closely related silicides, and none is in an oxide. In our tests on three metals, Vzz was 0.4 to 1.6 times the measured one.", "Spin–orbit coupling is left out, which can move the gradients at and beside Gd. In our tests it moved some heavy elements' by next to nothing, and Bi's in Bi₂Se₃ by over half.", "The gradients are those of the magnetic state, whose order, uneven filling of the orbitals or slight distortion can give a site a gradient or an asymmetry that the structure's symmetry forbids.", "The line was fitted to shifts from +0.02 to +0.7 mm/s, so one outside that range may be further off.", "The remaining notes are on the crystal's structure and ground state.", "r²SCAN can choose the wrong magnetic order in a metal."], "caution": "The crystal's structure or ground state is in some doubt; see the notes after the results.", "values": {"sites": {"Gd": {"isomer_shift_mm_per_s": 0.72, "quadrupole_coupling_mm_per_s": -0.2, "Vzz_1e21_V_per_m2": -0.46, "asymmetry": 0, "Vzz_axis": "along ⟨111⟩"}}}, "structure": {"cell": {"a": 5.59}, "sites": [["Gd", "4a", 0, 0, 0], ["S", "4b", 0.5, 0.5, 0.5]], "relaxed_in": "r²SCAN", "starting_structure": "a calculated one from the Materials Project"}, "ground_state": {"method": "r²SCAN", "program": "dft", "energy_above_hull_meV_per_atom": 0, "magnetic_order": "antiferromagnetic"}, "notes_on_the_results": {"notes": ["No hyperfine field is given, since in our tests at Eu and Gd its contact part was 3 to 8 times the whole measured field.", "The structure's symmetry would allow no gradient at Gd, but the magnetic order, or a distortion too slight to be shown, breaks that symmetry.", "The remaining notes are on the crystal's structure and ground state.", "In its magnetic order, a distortion strains the crystal by up to 0.2%, which is averaged out in the structure that is given."]}, "run_times": {"this_property": ["r²SCAN single point with electric field gradients, 2 runs (4 atoms, spin-polarised): 22 s (5,324 k-points) and 37 s (10,976 k-points) on 16 vCPUs (AMD EPYC)."]}}